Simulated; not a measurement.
{"formula": "RbBa2USe5", "space_group": "Immm", "property": "altermagnetism and spin splitting", "method": {"name": "r²SCAN+rVV10", "program": "dft", "known_error": "Its classing of a given order agreed with a second analysis for all 137 antiferromagnets in our tests, so it is as sure as the calculated order and structure."}, "notes": ["The values leave out spin–orbit coupling.", "The remaining notes are on the crystal's structure and ground state.", "A partly filled 5f shell has several states in r²SCAN, and a calculation can end in one that is up to 0.1 eV per atom above the lowest, with another gap and another ranking of the magnetic orders.", "The moments on uranium are the spins alone, without the orbital moment, which opposes the spin and is usually as large or larger. The real moments on uranium, and their order, may be quite different, or they may vanish.", "r²SCAN puts the filled 5f levels of uranium too high and the empty ones too low, so the real gap may be much wider than r²SCAN's.", "With spin–orbit coupling a gap in r²SCAN+rVV10 is usually too narrow, so it needn't be nearer the real one than the gap without.", "r²SCAN+rVV10 can choose the wrong magnetic order, or give one to a crystal that really has none."], "structure": {"cell": {"a": 5.338, "b": 7.835, "c": 15.393}, "sites": [["Rb", "2a", 0, 0, 0], ["Ba", "4j", 0.5, 0, 0.2897], ["U", "2c", 0.5, 0.5, 0], ["Se", "2d", 0.5, 0, 0.5], ["Se", "8l", 0, 0.2371, 0.3691]], "relaxed_in": "r²SCAN+rVV10", "starting_structure": "a calculated one from the Alexandria database"}, "values": {"is_altermagnet": false, "largest_spin_moment_within_a_sphere_μB": 1.28}, "ground_state": {"method": "r²SCAN+rVV10", "program": "dft", "energy_above_hull_meV_per_atom": 33, "magnetic_order": "antiferromagnetic"}, "notes_on_the_results": {"notes": ["In the calculated order, spins are opposed in all of the U–U pairs at 5.34 Å. The real crystal's pattern can be another.", "It isn't an altermagnet, since a translation takes one spin's atoms to the other's, which makes the two spins' bands the same at every k-point. None of the orders that were searched is one."]}}